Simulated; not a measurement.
{"formula": "ZnCO3", "space_group": "R-3c", "property": "point defect", "of": {"defect": "interstitial H"}, "method": {"name": "HSE06 supercell at one k-point, with the atoms held where r²SCAN left them after a search in PBEsol, and corrected for its size", "program": "VASP 6.6.1, with our DFT code for the band gap and the permittivities, and pydefect 0.10.1 for the correction", "known_error": "Hydrogen's levels were 0.09 eV from measured ones on average in eight semiconductors, though in wide gaps it came out deep where a shallow state is also seen."}, "notes": ["Charges from +1 to −1 were calculated, in a supercell of 110 atoms whose images lie 10.3 Å apart. There, at one mean-value k-point, away from Γ, VASP relaxed nine defect structures with PBEsol, and then, with r²SCAN, the best at each charge that the defect held. A relaxation stops, often at its first step in the second functional, once it is predicted to gain under 4 meV more in the first or 8 meV in the second, and that gain is counted. One that runs out of steps may have up to 50 meV left. The size correction (after Kumagai and Oba) uses a static permittivity of 8.9 to 10.1 by axis.", "Only its likeliest places were calculated, so a lower one may have been missed. Only the nearest neighbours are listed, so longer bonds may be left out.", "The remaining notes are on the crystal's structure and ground state.", "The gap in r²SCAN is typically 20 to 30% too narrow, by our tests."], "caution": "Some of these results are doubtful; see the notes after them.", "structure": {"cell": {"a": 4.65, "c": 14.959}, "sites": [["Zn", "6b", 0, 0, 0], ["C", "6a", 0, 0, 0.25], ["O", "18e", 0.2763, 0, 0.25]], "relaxed_in": "r²SCAN", "starting_structure": "a measured one from the Crystallography Open Database"}, "values": {"host_band_gap_eV": 5.83, "stable_charges": [1, -1], "transition_levels": [{"charges": "+1/-1", "above_valence_band_eV": 3.3, "below_conduction_band_eV": 2.52}]}, "ground_state": {"method": "r²SCAN", "program": "our DFT code", "energy_above_hull_meV_per_atom": 0, "magnetic_order": "none"}, "notes_on_the_results": {"notes": ["VASP then ran HSE06 on three of the defect's structures and on the perfect cell, with the atoms held. Those are the states that were stable in r²SCAN or might become so, and the hybrid hasn't tested any other charge. The valence-band top is the perfect cell's highest level, moved by r²SCAN's step from its k-point to the true top, and the gap of 5.8 eV is HSE06's by our DFT code.", "As the Fermi level rises through the gap, the defect's charge goes from +1 to −1. (+1/−1) lies 3.30 eV above the valence-band top and 2.52 eV below the conduction-band bottom. It takes more than one electron at once (negative U), and there the charge 0 lies 1.51 eV higher.", "Counting from the valence-band top, the study from r²SCAN's energies, in the same gap, has (+1/−1) at 3.23 eV.", "At a charge of +1, it has 1 O at 1.09 Å. At a charge of −1, it has 1 C at 1.08 Å.", "HSE06 often makes so wide a gap too narrow, by a few tenths of an eV or, in the widest, by over 2 eV, so levels may lie further from one edge or both than is given, and one just inside the true gap may be missed.", "The remaining notes are on the crystal's structure and ground state.", "Learned potentials relaxed some other structures of this formula and put them higher, and DFT didn't calculate them, so one may still be lower."]}, "run_times": {"this_property": ["Our DFT code, r²SCAN single point (10 atoms, 100 k-points): 6 s on 4 vCPUs (AMD EPYC).", "Our DFT code, HSE06 single point with band energies (10 atoms, 4×4×4 k-mesh, bands at 2 k-points): 12 s on 16 vCPUs (AMD EPYC).", "Our DFT code, r²SCAN single point with band energies (10 atoms, 200 k-points, bands at 4 k-points): 6 s on 4 vCPUs (AMD EPYC).", "Our DFT code, r²SCAN DFPT Γ-point phonons, permittivity and Born charges with their ground state (10 atoms, 100 k-points, further k-points of its own for the field's response): 12 s on 16 vCPUs (AMD EPYC).", "pydefect, finite-size charge corrections, 11 runs: 2 to 4 s each on 4 vCPUs, summing to 25 s.", "Its runs, timed or not, include those on the perfect crystal, and the semilocal search for the defect's structures."]}}